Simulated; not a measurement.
{"formula": "BaCaAl4", "space_group": "P-3m1", "property": "orbital make-up of the electronic states", "method": {"name": "r²SCAN, with Löwdin's projections of the states", "program": "our DFT code", "known_error": "In our tests on 61 crystals, our DFT code and VASP agreed within 0.05 eV on a centre and 1 point on a share nine times in ten, but another choice of orbitals often changes a share by 10 to 60% of itself, and typically moves a centre by 0.1 eV, or by 0.3 for an early metal's d and 0.7 for a metal's p."}, "notes": ["Our DFT code projects the states on free atoms' orbitals, made orthogonal by Löwdin's method, and our own script averages over energy, so counts and shares are approximate.", "A shell's centre is the mean energy of the middle 80% of its filled states, over all its element's atoms, and its marks are the means around their 10% and 90% points. Its count includes its share of the bonds, so a formally empty shell has one too.", "Energies are from the Fermi level, and states are counted down to −17 eV. A shell may have gaps between its marks, so its centre is a mean and needn't be a level. Weight in a distant band can pull a mark far out, and the centre too.", "Densities of states are of both spins, and are converged to about 5%, except beside narrow peaks and in dips. Those at the Fermi level are averaged over about 0.1 eV, so beside a steep edge they take in its tail.", "The rest of the states lies in shells that aren't named, such as most elements' outer s, or in no orbital, as between the atoms. Most metals' empty p shells aren't projected on, so their neighbours' counts and shares take in part of that weight.", "The empty d shells of Ba and Ca are projected on for the shares, and not for the counts.", "The d shells of Ba and Ca are wide enough to take in part of the neighbours' states, so their weight at the Fermi level can be too high.", "These states are calculated without spin–orbit coupling, which would split Ba 5p."], "structure": {"cell": {"a": 5.844, "c": 9.567}, "sites": [["Ba", "2d", "1/3", "2/3", 0.0647], ["Ca", "2d", "1/3", "2/3", 0.4334], ["Al", "1a", 0, 0, 0], ["Al", "1b", 0, 0, 0.5], ["Al", "6i", 0.1687, 0.8313, 0.7348]], "relaxed_in": "r²SCAN", "starting_structure": "a calculated one from the Alexandria database"}, "values": {"filled_shells": {"Ba 5p": {"electrons_per_atom": 5.9, "centre_eV": -13.55, "lower_mark_eV": -14.1, "upper_mark_eV": -12.1}, "Al 3p": {"electrons_per_atom": 2.5, "centre_eV": -2.55, "lower_mark_eV": -6.6, "upper_mark_eV": -0.5}}, "states_at_the_fermi_level_per_eV_per_atom": 0.49, "mean_states_per_eV_per_atom_in_ranges_from_the_fermi_level": {"−1.5 to 0 eV": 0.56, "−0.3 to 0 eV": 0.47, "0 to 0.3 eV": 0.47, "0 to 1.5 eV": 0.4}, "shares_at_the_fermi_level_percent": {"Al 3p": 52, "Ba 5d": 18, "Ca 3d": 14, "the rest": 16}, "states_at_the_fermi_level_per_eV_per_atom_of_its_element": {"Ba 5d": 0.52, "Ca 3d": 0.42, "Al 3p": 0.38}}, "ground_state": {"method": "r²SCAN", "program": "our DFT code", "energy_above_hull_meV_per_atom": 70, "magnetic_order": "none"}, "notes_on_the_results": {"notes": ["Within 1.5 eV of the Fermi level the density of states, per eV and atom and averaged over about 0.1 eV, is highest (0.75) at −1.05 eV. It stays above half of that from −1.68 to +0.88 eV, which reaches beyond those 1.5 eV. Within 1.5 eV of the Fermi level it is lowest (0.29) at +1.30 eV."]}, "run_times": {"this_property": ["Our DFT code, r²SCAN single point with density of states, 2 runs (12 atoms, 196 k-points, 1,183-point k-mesh for the density of states): 11 to 17 s each on 16 vCPUs (AMD EPYC).", "Of these, the runs added for the analysis of the shells (methods run: r²SCAN) used 4.5 vCPU-minutes.", "Of these, the runs added for the analysis of the Fermi level (methods run: r²SCAN) used 2.9 vCPU-minutes.", "A calculation may also rest on runs that weren't added for it."]}}